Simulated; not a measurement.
{"material": "amorphous SiO₂/largely crystalline HfO₂ with an oxide layer of 50% Sr and 50% V", "family": "dipole layers between amorphous silica and largely crystalline hafnia", "design": {"dopant": "V", "codopant": "Sr", "share": 50}, "added_cations_1e14_per_cm2": {"Sr": 3.63, "V": 3.63}, "method": "Learned potentials made this structure. NEP89 quenched the two films, and PET-MAD relaxed them, and then, with every mass set to 25 u, melted the middle of the stack at 5000 K, held it at 3200 K for 4.5 ps, cooled it to 1400 K in 9 ps and then to 100 K, and relaxed it. r²SCAN at 500 eV (PAW, Γ point, dipole correction) then relaxed it for up to 12 steps, towards 0.12 eV/Å. Atoms tagged 0 stayed where the potentials put them, and those tagged 2 moved as one body. The undoped stacks' and crystalline oxides' values were calculated beforehand in the DFT code, with the same PAW files. A threshold shift is the vacuum step of a blank, which is the same stack with a layer of HfO₂, less this stack's.", "check_against_measurements": "This method missed its check: for six elements, differences between mean shifts were 0.32 V off, where 0.25 was allowed and predicting no change gives 0.44. That supports a large change's direction, and not its size. The other quantities are unchecked. Measured with Sr alone, in other stacks: the most negative of five caps of unknown dose (Kirsch et al., Applied Physics Letters, 2008), whose shifts were 0.25 to 0.6 V in size (Sivasubramani et al., VLSI Symposium 2007). No measured shift was compared for V.", "limits": "There is no silicon channel, gate metal or fixed charge, and the layer was put at the interface by hand. The potentials have no explicit long-range electrostatics. PET-MAD's energies favour large dipoles more than r²SCAN's do, so it probably exaggerates differences between layers. The slab's free faces can set its gap. The melt's height is fixed by an assumed volume for each oxide, which the added thickness mostly repeats.", "note": "This is one small glass. Its step scatters from glass to glass by 0.6 to 1.2 V, depending on the layer, so only the mean of many is a prediction. A state's shares are as the DFT code divides it among the atoms, and another division would give other shares.", "zero_of_the_shifts": "The blank only adds HfO₂ to HfO₂, which should shift nothing, yet its vacuum step lies 0.26 ± 0.05 V from that of the stack with no layer, for an unknown cause. So the zero of these shifts is unsure by about that much, and those from the blank were mostly more negative than the measured ones.", "threshold_shift_of_all_cells_V": {"mean": -0.648, "standard_error": 0.08, "cells": 126, "mean_from_the_stack_with_no_layer": -0.387}, "r2SCAN": {"vacuum_step_hafnia_less_silica_eV": -1.369, "slab_gap_eV": 1.598, "highest_filled_state_shares": {"O": 0.93, "Si": 0.05, "Hf": 0.0, "Sr": 0.02, "V": 0.0}, "lowest_empty_state_shares": {"O": 0.28, "Si": 0.01, "Hf": 0.02, "Sr": 0.0, "V": 0.69}, "threshold_shift_V": -0.175, "largest_force_left_eV_per_angstrom": 0.083, "dopants": {"Sr": {"effective_coordination_number": 4.63, "oxygen_bond_angstrom": 2.522, "share_of_its_oxygens_on_Si": 0.33, "share_of_its_oxygens_on_Hf": 0.61}, "V": {"effective_coordination_number": 3.83, "oxygen_bond_angstrom": 1.706, "share_of_its_oxygens_on_Si": 0.25, "share_of_its_oxygens_on_Hf": 0.62}}, "Si_O_Si_bridges": 42, "oxygens_on_one_Si": 11, "O_O_bonds": 0}, "structure_from_the_learned_potentials": {"cell_angstrom": [10.5, 10.5, 30.0], "elements": "O Si Si Si O O O Si O O O O O O O Si O O Si Si O O Si O O Si O O Si O Si O Si O Si O O O Si O O O O O Si Si O O O Si O O O O Si O O Si O O O O O Si O Si O Si Si Si O O O O O Hf O Hf O O Hf Hf Hf Hf Hf O O O Hf O O O O Hf O Hf O O O O O O O O O O O O O Hf O Hf Hf O Hf Hf O O O O Hf Hf O O O Hf O O Hf O Hf Hf Hf O O O Hf O O O O Hf O O Sr O V Sr Sr O O O O O V O O O V O O Sr O V O O", "tags": "1110101001101010110001001000111010000111111011110110101010000101001110101111211111112121212222212212122212221221222111112111222111222211221221211111111111111111111111", "positions_angstrom": [[10.473, 5.969, 14.284], [1.356, 5.223, 14.134], [3.691, 7.101, 10.216], [6.634, 8.382, 7.638], [5.099, 0.706, 14.908], [3.826, 2.789, 8.953], [6.266, 1.348, 12.669], [9.465, 2.589, 8.406], [0.504, 2.255, 7.942], [6.395, 8.547, 11.758], [0.585, 8.723, 10.602], [0.215, 10.23, 7.9], [4.175, 7.094, 11.778], [9.564, 5.928, 6.218], [2.489, 5.734, 15.139], [0.152, 10.073, 6.264], [0.354, 6.132, 10.618], [7.613, 3.903, 11.249], [8.408, 1.641, 5.969], [4.251, 2.934, 7.413], [5.741, 6.997, 7.64], [4.134, 2.751, 13.504], [5.97, 5.375, 7.561], [7.142, 5.053, 6.497], [6.437, 6.143, 11.067], [5.689, 0.572, 6.231], [8.088, 7.968, 7.095], [10.138, 7.206, 8.529], [8.999, 3.082, 11.358], [2.063, 3.875, 10.603], [6.342, 4.627, 10.584], [8.391, 1.663, 7.604], [3.594, 3.996, 10.052], [6.766, 9.087, 9.08], [2.854, 0.858, 6.277], [1.548, 0.157, 5.605], [4.211, 0.313, 5.561], [1.222, 0.695, 10.159], [10.182, 7.524, 10.088], [6.108, 6.552, 13.642], [4.93, 3.908, 11.01], [7.86, 10.451, 10.999], [3.626, 5.596, 9.615], [4.683, 4.481, 7.114], [7.428, 8.947, 10.559], [9.821, 10.399, 14.01], [10.276, 9.292, 15.13], [9.324, 2.369, 9.97], [3.076, 2.492, 6.352], [7.719, 0.698, 12.42], [3.366, 8.308, 9.368], [6.43, 4.784, 8.997], [8.66, 7.878, 10.569], [9.149, 4.119, 8.009], [5.788, 7.105, 12.19], [2.651, 0.53, 7.887], [1.883, 5.464, 12.592], [9.586, 7.378, 6.996], [9.504, 0.503, 5.57], [8.792, 3.213, 5.57], [6.974, 1.133, 5.38], [2.563, 9.658, 12.107], [6.045, 9.573, 6.725], [1.25, 10.02, 11.336], [5.433, 1.809, 7.268], [8.686, 4.574, 6.516], [10.233, 3.989, 11.849], [5.506, 1.919, 13.968], [1.006, 4.872, 11.362], [1.196, 0.878, 8.521], [8.751, 1.952, 12.457], [10.424, 8.464, 6.098], [8.332, 2.824, 21.021], [1.616, 2.447, 21.016], [10.116, 3.052, 19.087], [7.905, 6.277, 18.256], [10.132, 1.276, 22.804], [2.9, 4.11, 20.517], [4.924, 7.745, 21.037], [9.794, 5.826, 18.759], [3.799, 0.632, 16.442], [9.868, 4.546, 20.38], [10.342, 9.072, 20.38], [6.522, 8.876, 20.407], [6.632, 5.055, 24.193], [5.303, 1.882, 17.265], [4.883, 9.007, 24.557], [4.868, 2.47, 20.85], [4.883, 7.639, 23.087], [7.825, 5.307, 20.125], [3.127, 3.804, 22.607], [6.631, 6.523, 22.798], [10.135, 3.804, 22.61], [10.131, 5.053, 24.196], [3.129, 1.275, 22.802], [6.871, 2.925, 16.847], [4.879, 3.758, 24.558], [1.384, 9.004, 24.559], [6.762, 7.735, 18.827], [10.13, 6.523, 22.803], [3.135, 9.175, 16.142], [1.384, 3.757, 24.57], [1.381, 0.946, 24.62], [8.381, 0.95, 24.618], [9.923, 1.348, 14.783], [8.378, 6.202, 24.616], [6.638, 3.802, 22.61], [4.882, 0.948, 24.612], [3.285, 2.859, 15.997], [4.882, 2.389, 23.086], [6.639, 9.052, 22.604], [8.514, 1.677, 19.433], [1.381, 7.638, 23.084], [1.38, 6.2, 24.617], [8.382, 7.64, 23.085], [3.156, 8.748, 20.46], [4.704, 10.099, 20.332], [9.985, 0.526, 19.945], [3.236, 0.926, 18.404], [1.337, 7.831, 20.965], [10.132, 10.3, 24.19], [1.431, 1.552, 19.261], [9.766, 3.741, 16.177], [4.674, 5.038, 20.203], [3.133, 6.524, 22.802], [6.634, 10.304, 24.189], [10.134, 9.053, 22.603], [1.734, 10.145, 20.045], [5.131, 1.204, 19.267], [8.482, 8.275, 20.888], [1.381, 2.391, 23.093], [8.384, 2.393, 23.091], [3.131, 10.3, 24.189], [8.387, 3.758, 24.568], [7.026, 4.916, 16.954], [7.028, 0.289, 19.624], [3.13, 5.053, 24.194], [6.635, 1.275, 22.799], [0.766, 1.559, 17.185], [4.883, 6.2, 24.62], [8.385, 9.007, 24.56], [6.31, 4.096, 20.583], [3.131, 9.052, 22.602], [0.938, 7.409, 16.696], [4.773, 5.205, 15.107], [6.398, 3.042, 14.837], [10.086, 8.277, 16.694], [2.107, 8.432, 14.051], [8.26, 5.621, 14.655], [0.175, 10.318, 12.649], [8.724, 7.198, 16.531], [2.488, 3.345, 18.769], [6.751, 2.911, 18.953], [4.994, 7.122, 16.5], [9.937, 2.101, 16.333], [8.238, 10.252, 13.646], [9.964, 8.913, 18.276], [8.424, 1.642, 17.22], [4.234, 8.368, 17.255], [1.314, 3.539, 14.222], [2.338, 0.865, 14.762], [1.243, 5.046, 17.492], [3.34, 7.859, 18.643], [2.671, 2.479, 14.507], [5.141, 9.814, 17.532], [1.251, 5.16, 20.471]]}, "structure_after_r2SCAN": {"cell_angstrom": [10.5, 10.5, 30.0], "elements": "O Si Si Si O O O Si O O O O O O O Si O O Si Si O O Si O O Si O O Si O Si O Si O Si O O O Si O O O O O Si Si O O O Si O O O O Si O O Si O O O O O Si O Si O Si Si Si O O O O O Hf O Hf O O Hf Hf Hf Hf Hf O O O Hf O O O O Hf O Hf O O O O O O O O O O O O O Hf O Hf Hf O Hf Hf O O O O Hf Hf O O O Hf O O Hf O Hf Hf Hf O O O Hf O O O O Hf O O Sr O V Sr Sr O O O O O V O O O V O O Sr O V O O", "tags": "1110101001101010110001001000111010000111111011110110101010000101001110101111211111112121212222212212122212221221222111112111222111222211221221211111111111111111111111", "positions_angstrom": [[10.322, 5.987, 14.41], [1.247, 5.367, 14.157], [3.528, 7.064, 9.974], [6.634, 8.382, 7.638], [5.081, 0.88, 14.987], [3.826, 2.789, 8.953], [6.299, 1.412, 12.784], [9.465, 2.589, 8.406], [0.504, 2.255, 7.942], [6.318, 8.48, 11.702], [0.514, 8.756, 10.644], [0.215, 10.23, 7.9], [4.143, 7.04, 11.467], [9.564, 5.928, 6.218], [2.401, 5.982, 15.082], [0.152, 10.073, 6.264], [0.305, 6.153, 10.618], [7.526, 3.696, 11.158], [8.408, 1.641, 5.969], [4.251, 2.934, 7.413], [5.741, 6.997, 7.64], [4.105, 2.85, 13.519], [5.97, 5.375, 7.561], [7.142, 5.053, 6.497], [6.535, 5.993, 11.296], [5.689, 0.572, 6.231], [8.088, 7.968, 7.095], [10.138, 7.206, 8.529], [8.973, 3.02, 11.342], [2.027, 3.912, 10.623], [6.319, 4.577, 10.589], [8.391, 1.663, 7.604], [3.535, 4.01, 10.01], [6.766, 9.087, 9.08], [2.854, 0.858, 6.277], [1.548, 0.157, 5.605], [4.211, 0.313, 5.561], [1.244, 0.693, 10.158], [10.152, 7.547, 10.087], [5.728, 6.7, 13.67], [4.851, 3.974, 10.982], [7.767, 10.443, 11.049], [3.53, 5.549, 9.41], [4.683, 4.481, 7.114], [7.386, 8.94, 10.57], [9.857, 10.403, 14.013], [10.363, 9.321, 15.136], [9.361, 2.32, 9.964], [3.076, 2.492, 6.352], [7.707, 0.692, 12.472], [3.013, 8.239, 9.181], [6.43, 4.784, 8.997], [8.624, 7.88, 10.575], [9.149, 4.119, 8.009], [5.651, 7.065, 12.127], [2.651, 0.53, 7.887], [1.742, 5.5, 12.611], [9.586, 7.378, 6.996], [9.504, 0.503, 5.57], [8.792, 3.213, 5.57], [6.974, 1.133, 5.38], [2.598, 9.64, 12.077], [6.045, 9.573, 6.725], [1.27, 10.02, 11.336], [5.433, 1.809, 7.268], [8.686, 4.574, 6.516], [10.151, 4.001, 11.824], [5.506, 2.076, 14.028], [0.927, 4.883, 11.359], [1.196, 0.878, 8.521], [8.793, 1.898, 12.463], [10.424, 8.464, 6.098], [8.307, 3.158, 21.083], [1.614, 2.764, 21.057], [10.065, 3.367, 19.143], [7.81, 6.567, 18.31], [10.099, 1.62, 22.866], [2.814, 4.482, 20.559], [4.899, 8.085, 21.102], [9.706, 6.052, 18.76], [3.828, 0.931, 16.543], [9.793, 4.862, 20.442], [10.322, 9.387, 20.432], [6.494, 9.198, 20.468], [6.599, 5.398, 24.255], [5.39, 2.165, 17.294], [4.851, 9.35, 24.619], [4.887, 2.775, 20.898], [4.851, 7.982, 23.149], [7.756, 5.659, 20.202], [3.095, 4.148, 22.669], [6.599, 6.866, 22.86], [10.103, 4.148, 22.672], [10.099, 5.397, 24.258], [3.097, 1.619, 22.864], [6.98, 3.228, 16.859], [4.846, 4.101, 24.619], [1.352, 9.347, 24.621], [6.716, 8.073, 18.862], [10.098, 6.867, 22.864], [3.093, 9.484, 16.322], [1.351, 4.1, 24.631], [1.348, 1.29, 24.681], [8.349, 1.294, 24.68], [9.876, 1.331, 14.838], [8.346, 6.545, 24.678], [6.606, 4.146, 22.672], [4.85, 1.292, 24.673], [3.309, 3.092, 16.016], [4.85, 2.732, 23.148], [6.607, 9.396, 22.666], [8.491, 1.975, 19.513], [1.349, 7.982, 23.146], [1.348, 6.544, 24.678], [8.35, 7.984, 23.147], [3.131, 9.098, 20.534], [4.677, 10.436, 20.378], [9.98, 0.835, 19.997], [3.231, 1.353, 18.467], [1.315, 8.181, 21.033], [10.099, 10.644, 24.252], [1.394, 1.897, 19.307], [9.185, 3.766, 16.093], [4.639, 5.338, 20.265], [3.101, 6.868, 22.864], [6.602, 10.647, 24.251], [10.101, 9.396, 22.665], [1.722, 10.467, 20.035], [5.147, 1.526, 19.308], [8.461, 8.588, 20.935], [1.348, 2.735, 23.155], [8.351, 2.736, 23.153], [3.098, 10.643, 24.25], [8.354, 4.102, 24.63], [6.92, 5.235, 16.991], [7.021, 0.604, 19.734], [3.098, 5.396, 24.256], [6.603, 1.618, 22.861], [0.678, 2.03, 17.184], [4.851, 6.544, 24.681], [8.353, 9.35, 24.622], [6.274, 4.395, 20.634], [3.098, 9.395, 22.664], [0.929, 7.489, 16.835], [4.646, 5.391, 15.384], [6.354, 3.233, 14.875], [10.132, 8.433, 16.772], [2.314, 8.625, 14.164], [8.055, 6.051, 14.651], [0.253, 10.379, 12.685], [8.694, 7.46, 16.605], [2.372, 3.749, 18.804], [6.806, 3.248, 18.969], [4.97, 7.455, 16.521], [9.757, 2.188, 16.321], [8.278, 10.188, 13.639], [10.023, 9.168, 18.313], [8.382, 1.683, 17.317], [4.249, 8.674, 17.368], [1.232, 3.693, 14.397], [2.33, 1.062, 14.845], [0.919, 5.037, 17.348], [3.384, 8.152, 18.748], [2.65, 2.662, 14.545], [5.135, 10.145, 17.647], [1.153, 5.494, 20.632]]}, "run_times": ["melt and quench of 2 cells with the learned potential PET-MAD, 64 runs (166 atoms): 2,007 to 5,670 s each on 4 vCPUs (AMD EPYC, Intel Xeon).", "r²SCAN relaxation, 128 runs (166 atoms): 115 to 1,144 s each on 16 vCPUs (AMD EPYC, Intel Xeon).", "HSE06 single point, 4 runs (166 atoms): 723 to 1,045 s each on 16 vCPUs (AMD EPYC, Intel Xeon)."]}